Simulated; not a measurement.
{"formula": "RbKSiSeS2", "space_group": "C2/m", "property": "electric field gradients and quadrupole couplings", "method": {"name": "r²SCAN+rVV10", "program": "dft", "known_error": "In our tests on 74 crystals, 83 quadrupole couplings of various elements lay typically 10% from the measured ones, and within 25% four times in five, though small ones can be far off."}, "notes": ["The gradients are for atoms at rest. Vzz is the tensor's principal value of largest size. A coupling is the size of eQVzz/h, for the isotope's tabulated quadrupole moment Q (Stone, IAEA, INDC(NDS)-0833, 2021). A site's number counts its element's sites in the structure's order.", "The remaining notes are on the crystal's structure and ground state.", "The gap in r²SCAN+rVV10 is typically 20 to 30% too narrow, by our tests."], "values": {"sites": {"Rb": {"Vzz_1e21_V_per_m2": 2.44, "asymmetry": 0.04, "isotope": "87Rb", "quadrupole_coupling_size_MHz": 7.88, "highest_NQR_line_MHz": 3.94}, "K": {"Vzz_1e21_V_per_m2": 1.26, "asymmetry": 0.08, "Vzz_axis": "at 55° to its shortest bond (to S)", "isotope": "39K", "quadrupole_coupling_size_MHz": 1.84, "highest_NQR_line_MHz": 0.922}, "Si": {"Vzz_1e21_V_per_m2": -3.34, "asymmetry": 0.75}, "Se": {"Vzz_1e21_V_per_m2": 29.9, "asymmetry": 0.14}, "S1": {"Vzz_1e21_V_per_m2": -11.9, "asymmetry": 0.56, "isotope": "33S", "quadrupole_coupling_size_MHz": 19.9, "highest_NQR_line_MHz": 10.5}, "S2": {"Vzz_1e21_V_per_m2": 11.8, "asymmetry": 0.16, "isotope": "33S", "quadrupole_coupling_size_MHz": 19.8, "highest_NQR_line_MHz": 9.94}}}, "structure": {"cell": {"a": 13.199, "b": 6.767, "c": 9.619, "beta": 126.49}, "sites": [["Rb", "4i", 0.2076, 0, 0.8265], ["K", "4i", 0.4219, 0, 0.6346], ["Si", "4i", 0.1187, 0, 0.1804], ["Se", "4i", 0.113, 0, 0.4061], ["S", "4g", 0, 0.2396, 0], ["S", "4i", 0.2951, 0, 0.2317]], "relaxed_in": "r²SCAN+rVV10", "starting_structure": "a calculated one from the Open Quantum Materials Database"}, "ground_state": {"method": "r²SCAN+rVV10", "program": "dft", "energy_above_hull_meV_per_atom": 0, "magnetic_order": "none"}, "run_times": {"this_property": ["r²SCAN+rVV10 single point with electric field gradients (12 atoms, 120 k-points): 10 s on 16 vCPUs (AMD EPYC)."]}}